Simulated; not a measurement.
{"formula": "InGaSb2", "space_group": "I-42d", "property": "quasiparticle band gap", "method": {"name": "G₀W₀ from HSE06, without phonons or spin–orbit coupling, but for the values that name the coupling", "program": "dft", "known_error": "In our tests on six crystals whose gaps in r²SCAN are too narrow to start from, G₀W₀ from HSE06 without spin–orbit coupling was 0.1 to 0.5 eV wider than the measured gap."}, "notes": ["For the gap with spin–orbit coupling, each band edge is moved as the coupling moves it in r²SCAN.", "The DFT code gives the quasiparticle levels, and our own scripts extrapolate them in plane waves and k-points and interpolate them onto a denser mesh of k-points.", "The remaining notes are on the crystal's structure and ground state.", "The ground state's two gaps alone don't show whether spin–orbit coupling has inverted the bands."], "values": {"band_gap_eV": 0.63, "gap_type": "direct", "valence_top_at": "Γ", "conduction_bottom_at": "Γ", "least_direct_gap_eV": 0.63, "numerical_error_eV": 0.06, "quasiparticle_weight_at_valence_top": 0.76, "quasiparticle_weight_at_conduction_bottom": 0.77, "gap_between_the_same_states_in_HSE06_eV": 0.58, "gap_between_the_same_states_with_bare_exchange_eV": 4.8, "band_gap_with_spin_orbit_eV": 0.41, "least_direct_gap_with_spin_orbit_eV": 0.41}, "measured": ["Measured on Ga0.5In0.5Sb (alloy, F-43m): band gap 0.43 eV.", "Measured on Ga0.5In0.5Sb (alloy, F-43m): band gap 0.34 eV."], "structure": {"cell": {"a": 6.322, "c": 12.56}, "sites": [["In", "4a", 0, 0, 0], ["Ga", "4b", 0, 0, 0.5], ["Sb", "8d", 0.2729, 0.25, 0.125]], "relaxed_in": "r²SCAN+rVV10", "starting_structure": "a calculated one from the Alexandria database"}, "ground_state": {"method": "r²SCAN+rVV10", "program": "dft", "energy_above_hull_meV_per_atom": 5, "band_gap_eV": 0.28, "band_gap_with_spin_orbit_eV": 0.06, "magnetic_order": "none"}, "notes_on_the_results": {"notes": ["On 75 k-points, with the screening and the empty bands cut off at 100 eV, G₀W₀'s gap is an unconverged 0.77 eV. Extrapolating the mesh, from 32 and 75 points, changes that by +0.04 eV. Extrapolating the basis, by runs with harder PAW files and cutoffs of up to 260 eV on a coarser mesh, and by a remainder that is fitted to higher cutoffs in small cells, changes it by −0.18 eV. The numerical error is about ±0.06 eV, mostly from the basis.", "With the coupling, r²SCAN's least direct gap is 0.07 eV. Its bands are taken not to be inverted, since the states on the gap's two sides don't exchange their weights on the elements."]}, "run_times": {"this_property": ["G₀W₀@HSE06 quasiparticle energies with their ground state, 4 runs (8 atoms): from 34 s (4 k-points, 697 bands, 105 eV screening cutoff) to 2.1 min (4 k-points, 2,473 bands, 260 eV screening cutoff) on 16 vCPUs (AMD EPYC), summing to 4.7 min.", "G₀W₀@HSE06 quasiparticle energies with their ground state (8 atoms, 75 k-points, 626 bands, 100 eV screening cutoff): 2.0 min on 60 vCPUs (Intel Xeon).", "G₀W₀@HSE06 quasiparticle energies with their ground state (8 atoms, 4 k-points, 626 bands, 100 eV screening cutoff): 34 s on 4 vCPUs (AMD EPYC).", "r²SCAN+rVV10 single point with band energies (8 atoms, 5×5×5 k-mesh, bands at 15 k-points): 15 s on 4 vCPUs (AMD EPYC).", "r²SCAN single point, 2 runs (8 atoms): 7 s (36 k-points) and 12 s (147 k-points) on 4 vCPUs (AMD EPYC).", "r²SCAN single point with band energies, 4 runs (8 atoms): from 10 s (5×5×5 k-mesh, bands at 3 k-points) to 24 s (5×5×5 k-mesh, bands at 61 k-points) on 4 vCPUs (AMD EPYC), summing to 54 s.", "r²SCAN+SOC single point with band energies, 2 runs (8 atoms, 75 k-points): 12 s (bands at 7 k-points) and 13 s (with a search for the band edges over many further k-points) on 16 vCPUs (AMD EPYC).", "Together these used 3.5 vCPU-hours."]}}